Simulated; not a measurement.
{"stack_from_the_bottom_up": "MoSi2(110) | IrAl(110)", "subject": "The electrical resistance and the adhesion of a clean, sharp join of two conductors, as at the floor of a via in a chip's wiring.", "series": ["Sharp joins with MoSi2(110) (what changes is the other conductor, and with it the match of the lattices)", "Sharp joins with IrAl(110) (what changes is the other conductor, and with it the match of the lattices)"], "method": {"structure": "Plane-wave PAW r²SCAN in our DFT code, at 0 K, with a smooth cutoff centred on 570 eV and no spin–orbit coupling. The slab has 230 atoms and 141 Å², with vacuum beyond it and a dipole correction. Its crystals share one plane lattice, at which each bulk was relaxed along the normal. Each lead's outer planes keep that bulk's spacing, and the upper ones move as one block. The rest was relaxed with 6 k-points in the plane and 0.2 eV of Gaussian smearing, without spin.", "search": "The learned potentials PET-MAD-XS and PET-MAD proposed forms, in 360 relaxations and short anneals. Those varied each crystal's translation and twin, and the number of each lead's atoms at its face (by whole formula units), which come from or go to its bulk. 2 of 2 independent searches ended within 0.01 J/m² of PET-MAD's lowest. r²SCAN relaxed 8 forms, and the lowest that kept both leads' crystals whole is given. The faces, their terminations and orientation, and the repeat were chosen, and not searched. The interfaces were kept sharp, so mixing and reaction weren't tried.", "resistance": "Landauer transmission at zero bias between two semi-infinite perfect crystals, from plane-wave PAW DFT in our DFT code, in r²SCAN, PBEsol, LAK (the meta-GGA of Lebeda, Aschebrock and Kümmel) and PBEsol+SOC (with spin–orbit coupling), all on one structure. The junction's potential comes from a slab of 460 atoms, with about 15 Å or more of each crystal, k-points that span 38 Å or more, a Gaussian smearing of 0.1 eV and no search for lower electronic states. Each crystal's potential comes from a bulk run of its own. The plane waves fade out smoothly around 570 eV in r²SCAN, 330 eV in PBEsol, 570 eV in LAK and 330 eV in PBEsol+SOC. The conductance per area, G, is averaged over the electrons' energies at 300 K, with the atoms at rest, and is summed over 32 inequivalent k-points in r²SCAN, on a fixed mesh of 10×6. With G₁ and G₂ the perfect crystals' ballistic conductances, the specific resistance is 1/G − (1/G₁ + 1/G₂)/2, a formula that takes the arriving electrons' directions to be randomised. 1 fΩ m² is 10⁻¹⁵ Ω m².", "adhesion": "The work of adhesion parts two materials. A bare lead is left with a perfect, pure face, for which any atoms come from or go to its bulk. Each half keeps the stack's plane lattice, and was shaken and relaxed by r²SCAN, with no search for reconstructions. The energies are single points with 14 k-points and 0.15 eV of smearing, extrapolated to none, each with a search for lower electronic states, which tries other magnetic orders in r²SCAN only. PBEsol and RPBE use r²SCAN's structures, scaled evenly to their own mean volume of the two leads."}, "checks_and_errors": {"resistance": "This method missed its lab check. On sharp joins of 27 pairs of elemental metals, the main method differed from the resistances measured in cold, mostly sputtered multilayers by a factor of 1.8 on average, with 16 too high, and several off by over threefold. A magnet counted by a quarter of the sum of its two spins' resistances. Without the 4 pairs that mix most in those samples the mean factor was 1.6. Where two pairs' measurements differ by over 75%, it ordered them rightly 83% of the time. Through a layer of h-BN it was many orders of magnitude under the one measurement, whose transferred sheet may not have been in clean contact. We found no usable measurement for a conducting liner, a residue or a compound's join. As a second code, SIESTA with TBtrans repeated 88 of our smaller junctions in PBEsol, on the same structures and by the same formula. Of those, 53 had a liner or residue, and 81 were drawn at random. It gave no result on 2 more. It hadn't finished 2 more. Our DFT code's whole resistance differed from SIESTA's by a median 1.9%, and by at most 17%.", "adhesion": "Works of adhesion missed our lab check, on 12 similar pairs, nearly all with Cu. Clean cells at 0 K differed from the measurements, most of which were made hot, by 99% of their size on average (10 too high).", "our_tests_of_these_stacks": "In 12 stacks, longer leads with refined k-points moved the resistance by under 4%, but by 9% through graphene. In eight, denser k-points moved the work by under 1%. Relaxing 4 Å more of each lead moved the work by up to 3%, and the resistance by up to 4% in six joins and by 5, 9 and 21% through three crystalline films. In 12 joins drawn at random, a search of twice the effort from another seed found a form over 0.01 J/m² lower once, by 0.02 J/m². Another orientation can change both values far more. ", "limits": "A real join is often rough, mixed or contaminated. A small repeat has no widely spaced misfit dislocations, and fixes the crystals' orientation and strain."}, "layers_in_r²SCAN": {"lower MoSi2": {"crystal": "C11b", "surface_cells": 8, "principal_strains_in_the_plane_percent": [1.1, -1.9], "strain_along_the_normal_percent": 0.2}, "upper IrAl": {"crystal": "CsCl type", "surface_cells": 11, "principal_strains_in_the_plane_percent": [2.0, -1.1], "strain_along_the_normal_percent": -0.2, "least_angle_between_its_closest_rows_and_those_of_the_crystal_below_deg": 13}, "atoms_added_to_the_lower_and_the_upper_lead's_perfect_face": [0, 0]}, "resistance": {"by_method": {"r²SCAN": {"specific_resistance_fOhm_m2": 23.6, "conductance_per_fOhm_m2": 0.03358, "perfect_crystal's_ballistic_conductance_per_fOhm_m2": {"lower MoSi2": 0.109, "upper IrAl": 0.32}, "percent_of_channels_reflected": {"lower MoSi2": 69.1, "upper IrAl": 89.5}, "percent_that_must_reflect_for_want_of_a_channel_at_the_same_wavevector_of_this_cell": {"lower MoSi2": 0.0, "upper IrAl": 66.0}, "change_in_the_resistance_on_every_other_k_point_percent": -4.2}, "PBEsol": {"specific_resistance_fOhm_m2": 22.3, "conductance_per_fOhm_m2": 0.03569, "perfect_crystal's_ballistic_conductance_per_fOhm_m2": {"lower MoSi2": 0.117, "upper IrAl": 0.337}, "percent_of_channels_reflected": {"lower MoSi2": 69.5, "upper IrAl": 89.4}, "percent_that_must_reflect_for_want_of_a_channel_at_the_same_wavevector_of_this_cell": {"lower MoSi2": 0.0, "upper IrAl": 65.0}, "change_in_the_resistance_on_every_other_k_point_percent": -4.6}, "LAK": {"specific_resistance_fOhm_m2": 26.9, "conductance_per_fOhm_m2": 0.02979, "perfect_crystal's_ballistic_conductance_per_fOhm_m2": {"lower MoSi2": 0.101, "upper IrAl": 0.291}, "percent_of_channels_reflected": {"lower MoSi2": 70.4, "upper IrAl": 89.8}, "percent_that_must_reflect_for_want_of_a_channel_at_the_same_wavevector_of_this_cell": {"lower MoSi2": 1.0, "upper IrAl": 66.0}, "change_in_the_resistance_on_every_other_k_point_percent": -8.7}, "PBEsol+SOC": {"specific_resistance_fOhm_m2": 21.6, "conductance_per_fOhm_m2": 0.03637, "perfect_crystal's_ballistic_conductance_per_fOhm_m2": {"lower MoSi2": 0.116, "upper IrAl": 0.315}, "percent_of_channels_reflected": {"lower MoSi2": 68.6, "upper IrAl": 88.5}, "percent_that_must_reflect_for_want_of_a_channel_at_the_same_wavevector_of_this_cell": {"lower MoSi2": 0.0, "upper IrAl": 63.0}, "change_in_the_resistance_on_every_other_k_point_percent": -1.7}}, "range_across_methods_as_percent_of_their_mean": 22.4, "what_it_adds_to_a_via_of_10_by_10_nm_in_r²SCAN_ohm": 236, "specific_resistance_if_the_join_scattered_every_electron_at_random_from_r²SCAN's_leads_fOhm_m2": 6.16}, "adhesion": {"lower MoSi2 | upper IrAl": {"work_of_adhesion_J_m2": {"r²SCAN": 2.9, "PBEsol": 3.18, "RPBE": 2.44}, "work_functions_of_the_parted_faces_in_r²SCAN_eV": {"lower half": 4.12, "upper half": 5.11}}}, "with_copper_for_comparison": {"Cu(111) | MoSi2(110)": {"specific_resistance_fOhm_m2": {"r²SCAN": 14.8, "PBEsol": 13.5, "LAK": 16.3}, "work_of_adhesion_J_m2": {"r²SCAN": 2.84, "PBEsol": 3.14, "RPBE": 2.22}}, "Cu(111) | IrAl(110)": {"specific_resistance_fOhm_m2": {"r²SCAN": 5.2, "PBEsol": 4.75, "LAK": 6.27, "PBEsol+SOC": 5.09}, "work_of_adhesion_J_m2": {"r²SCAN": 3.13, "PBEsol": 3.31, "RPBE": 2.43}}}, "bonds_and_charges_in_r²SCAN": {"lower MoSi2 | upper IrAl": {"spacing_of_the_two_first_layers_A": 2.34, "their_ranges_of_heights_A": [0.33, 0.5], "pairs_of_the_two_materials": {"Si-Al": {"shortest_A": 2.55, "within_2.78_A": {"per_nm2": 7.8, "mean_A": 2.63}}, "Si-Ir": {"shortest_A": 2.4, "within_3.02_A": {"per_nm2": 11.4, "mean_A": 2.61}}, "Mo-Al": {"shortest_A": 2.53, "within_3.19_A": {"per_nm2": 7.1, "mean_A": 2.84}}, "Mo-Ir": {"shortest_A": 2.5, "within_3.43_A": {"per_nm2": 10.0, "mean_A": 2.99}}}, "atoms_at_the_interface": {"lower MoSi2": {"Si": {"atoms": 16, "mean_bader_charge_e": -0.01}, "Mo": {"atoms": 8, "mean_bader_charge_e": 0.07}}, "upper IrAl": {"Ir": {"atoms": 11, "mean_bader_charge_e": -2.23}, "Al": {"atoms": 11, "mean_bader_charge_e": 2.19}}}}, "the leads' deeper relaxed planes": {"lower MoSi2": {"Si": {"atoms": 32, "mean_bader_charge_e": -0.07}, "Mo": {"atoms": 16, "mean_bader_charge_e": 0.15}}, "upper IrAl": {"Ir": {"atoms": 22, "mean_bader_charge_e": -2.3}, "Al": {"atoms": 22, "mean_bader_charge_e": 2.32}}}, "net_bader_charge_e_per_nm2": {"lower MoSi2": 0.4, "upper IrAl": -0.4}}, "notes": ["In r²SCAN, PBEsol, LAK and PBEsol+SOC: a crystal has few channels. "], "structure": {"about": "The relaxed slab. Its first 48 atoms and its next 44 are perfect crystal, which the lower and the upper lead continue.", "cell_A": [[9.0078, 0.0, 0.0], [-0.5202, 15.5982, 0.0], [0.0, 0.0, 33.0]], "atoms_A": [["Si", 6.465, 9.104, 8.769], ["Si", 4.083, 13.003, 8.769], ["Si", 2.222, 1.305, 8.769], ["Si", -0.16, 5.204, 8.769], ["Si", 1.961, 9.104, 8.769], ["Si", -0.421, 13.003, 8.769], ["Si", 6.725, 1.305, 8.769], ["Si", 4.343, 5.204, 8.769], ["Si", 4.144, 10.394, 8.769], ["Si", 1.762, 14.294, 8.769], ["Si", 8.908, 2.595, 8.769], ["Si", 6.526, 6.494, 8.769], ["Si", 8.648, 10.394, 8.769], ["Si", 6.266, 14.294, 8.769], ["Si", 4.404, 2.595, 8.769], ["Si", 2.022, 6.494, 8.769], ["Mo", 4.244, 7.799, 8.769], ["Mo", 1.862, 11.699, 8.769], ["Mo", 0.0, 0.0, 8.769], ["Mo", 6.626, 3.9, 8.769], ["Mo", -0.26, 7.799, 8.769], ["Mo", 6.366, 11.699, 8.769], ["Mo", 4.504, 0.0, 8.769], ["Mo", 2.122, 3.9, 8.769], ["Si", 5.274, 11.053, 6.5], ["Si", 2.892, 14.953, 6.5], ["Si", 1.031, 3.254, 6.5], ["Si", 7.656, 7.154, 6.5], ["Si", 0.77, 11.053, 6.5], ["Si", 7.396, 14.953, 6.5], ["Si", 5.534, 3.254, 6.5], ["Si", 3.152, 7.154, 6.5], ["Si", 2.953, 12.344, 6.5], ["Si", 1.091, 0.645, 6.5], ["Si", 7.717, 4.545, 6.5], ["Si", 5.335, 8.444, 6.5], ["Si", 7.457, 12.344, 6.5], ["Si", 5.595, 0.645, 6.5], ["Si", 3.213, 4.545, 6.5], ["Si", 0.831, 8.444, 6.5], ["Mo", 3.053, 9.749, 6.5], ["Mo", 0.671, 13.648, 6.5], ["Mo", 7.817, 1.95, 6.5], ["Mo", 5.435, 5.849, 6.5], ["Mo", 7.557, 9.749, 6.5], ["Mo", 5.175, 13.648, 6.5], ["Mo", 3.313, 1.95, 6.5], ["Mo", 0.931, 5.849, 6.5], ["Ir", 3.089, 9.684, 24.262], ["Ir", 8.05, 8.266, 24.262], ["Ir", 4.003, 6.848, 24.262], ["Ir", -0.045, 5.43, 24.262], ["Ir", 4.916, 4.012, 24.262], ["Ir", 0.869, 2.594, 24.262], ["Ir", 5.829, 1.176, 24.262], ["Ir", 1.262, 15.356, 24.262], ["Ir", 6.223, 13.938, 24.262], ["Ir", 2.176, 12.52, 24.262], ["Ir", 7.136, 11.102, 24.262], ["Al", 0.609, 10.393, 24.262], ["Al", 5.569, 8.975, 24.262], ["Al", 1.522, 7.557, 24.262], ["Al", 6.483, 6.139, 24.262], ["Al", 2.436, 4.721, 24.262], ["Al", 7.396, 3.303, 24.262], ["Al", 3.349, 1.885, 24.262], ["Al", 8.31, 0.467, 24.262], ["Al", 3.742, 14.647, 24.262], ["Al", -0.305, 13.229, 24.262], ["Al", 4.656, 11.811, 24.262], ["Ir", 1.065, 8.975, 26.374], ["Ir", 6.026, 7.557, 26.374], ["Ir", 1.979, 6.139, 26.374], ["Ir", 6.94, 4.721, 26.374], ["Ir", 2.892, 3.303, 26.374], ["Ir", 7.853, 1.885, 26.374], ["Ir", 3.806, 0.467, 26.374], ["Ir", 8.246, 14.647, 26.374], ["Ir", 4.199, 13.229, 26.374], ["Ir", 0.152, 11.811, 26.374], ["Ir", 5.113, 10.393, 26.374], ["Al", 7.593, 9.684, 26.374], ["Al", 3.546, 8.266, 26.374], ["Al", 8.506, 6.848, 26.374], ["Al", 4.459, 5.43, 26.374], ["Al", 0.412, 4.012, 26.374], ["Al", 5.373, 2.594, 26.374], ["Al", 1.326, 1.176, 26.374], ["Al", 5.766, 15.356, 26.374], ["Al", 1.719, 13.938, 26.374], ["Al", 6.68, 12.52, 26.374], ["Al", 2.632, 11.102, 26.374], ["Si", 1.076, 3.232, 15.534], ["Si", 7.629, 7.104, 15.533], ["Si", 5.234, 11.121, 15.574], ["Si", 2.857, 14.957, 15.671], ["Si", 5.498, 3.333, 15.463], ["Si", 3.112, 7.023, 15.746], ["Si", 0.853, 11.03, 15.585], ["Si", 7.39, 14.903, 15.664], ["Si", 7.746, 4.627, 15.558], ["Si", 5.276, 8.438, 15.603], ["Si", 3.008, 12.458, 15.776], ["Si", 1.114, 0.576, 15.442], ["Si", 3.236, 4.528, 15.696], ["Si", 0.875, 8.371, 15.576], ["Si", 7.495, 12.39, 15.526], ["Si", 5.542, 0.668, 15.591], ["Mo", 7.797, 1.999, 15.6], ["Mo", 5.451, 5.839, 15.445], ["Mo", 3.061, 9.732, 15.633], ["Mo", 0.658, 13.646, 15.462], ["Mo", 3.295, 1.94, 15.511], ["Mo", 0.917, 5.849, 15.453], ["Mo", 7.559, 9.741, 15.622], ["Mo", 5.204, 13.639, 15.467], ["Si", -0.169, 5.202, 13.274], ["Si", 6.458, 9.101, 13.349], ["Si", 4.08, 13.0, 13.33], ["Si", 2.232, 1.302, 13.29], ["Si", 4.317, 5.214, 13.306], ["Si", 1.975, 9.095, 13.334], ["Si", -0.409, 12.997, 13.288], ["Si", 6.727, 1.304, 13.326], ["Si", 6.518, 6.501, 13.28], ["Si", 4.139, 10.394, 13.336], ["Si", 1.789, 14.274, 13.313], ["Si", 8.904, 2.596, 13.308], ["Si", 2.033, 6.493, 13.318], ["Si", -0.35, 10.393, 13.349], ["Si", 6.284, 14.295, 13.299], ["Si", 4.389, 2.59, 13.293], ["Mo", 6.629, 3.894, 13.277], ["Mo", 4.238, 7.815, 13.297], ["Mo", 1.874, 11.675, 13.301], ["Mo", -0.008, 0.007, 13.285], ["Mo", 2.111, 3.9, 13.283], ["Mo", -0.269, 7.811, 13.305], ["Mo", 6.38, 11.679, 13.307], ["Mo", 4.518, -0.004, 13.299], ["Si", 7.654, 7.16, 11.039], ["Si", 5.275, 11.047, 11.051], ["Si", 2.895, 14.947, 11.04], ["Si", 1.026, 3.255, 11.046], ["Si", 3.15, 7.156, 11.045], ["Si", 0.773, 11.049, 11.063], ["Si", 7.393, 14.95, 11.03], ["Si", 5.531, 3.249, 11.039], ["Si", 5.335, 8.446, 11.06], ["Si", 2.96, 12.34, 11.046], ["Si", 1.093, 0.645, 11.043], ["Si", 7.719, 4.545, 11.026], ["Si", 0.833, 8.45, 11.05], ["Si", 7.461, 12.337, 11.042], ["Si", 5.601, 0.641, 11.053], ["Si", 3.213, 4.547, 11.033], ["Mo", 5.434, 5.846, 11.023], ["Mo", 3.054, 9.748, 11.034], ["Mo", 0.673, 13.649, 11.027], ["Mo", 7.816, 1.948, 11.018], ["Mo", 0.932, 5.854, 11.022], ["Mo", 7.558, 9.748, 11.03], ["Mo", 5.176, 13.642, 11.029], ["Mo", 3.313, 1.947, 11.021], ["Ir", -0.126, 11.837, 17.653], ["Ir", 5.12, 10.319, 17.881], ["Ir", 1.055, 9.068, 17.913], ["Ir", 6.282, 7.532, 17.666], ["Ir", 2.053, 6.264, 18.047], ["Ir", 6.796, 4.525, 17.763], ["Ir", 2.787, 3.403, 17.911], ["Ir", 7.875, 1.841, 18.095], ["Ir", 3.916, 0.388, 17.894], ["Ir", 8.332, 14.761, 17.914], ["Ir", 4.112, 13.135, 18.059], ["Al", 6.52, 12.603, 17.868], ["Al", 2.604, 11.1, 17.956], ["Al", 7.592, 9.686, 18.149], ["Al", 3.559, 8.294, 17.951], ["Al", 8.658, 6.793, 17.856], ["Al", 4.456, 5.48, 17.912], ["Al", 0.345, 4.081, 17.88], ["Al", 5.304, 2.492, 17.941], ["Al", 1.403, 1.257, 17.933], ["Al", 5.818, 15.28, 17.899], ["Al", 1.704, 13.904, 17.911], ["Ir", 7.111, 11.13, 20.049], ["Ir", 3.092, 9.688, 20.069], ["Ir", 8.064, 8.233, 20.047], ["Ir", 4.03, 6.87, 20.07], ["Ir", -0.08, 5.417, 20.044], ["Ir", 4.883, 4.018, 20.047], ["Ir", 0.874, 2.607, 20.089], ["Ir", 5.826, 1.16, 20.092], ["Ir", 1.304, 15.35, 20.058], ["Ir", 6.248, 13.948, 20.073], ["Ir", 2.148, 12.502, 20.078], ["Al", 4.648, 11.78, 20.043], ["Al", 0.589, 10.459, 20.0], ["Al", 5.584, 8.917, 19.999], ["Al", 1.526, 7.593, 20.043], ["Al", 6.471, 6.11, 19.925], ["Al", 2.416, 4.736, 20.041], ["Al", 7.366, 3.322, 20.034], ["Al", 3.349, 1.885, 19.998], ["Al", 8.345, 0.442, 20.085], ["Al", 3.759, 14.644, 20.049], ["Al", -0.295, 13.235, 19.959], ["Ir", 5.117, 10.389, 22.142], ["Ir", 1.06, 8.979, 22.139], ["Ir", 6.038, 7.552, 22.131], ["Ir", 1.964, 6.143, 22.15], ["Ir", 6.926, 4.72, 22.141], ["Ir", 2.894, 3.311, 22.155], ["Ir", 7.852, 1.888, 22.158], ["Ir", 3.806, 0.466, 22.159], ["Ir", 8.262, 14.644, 22.157], ["Ir", 4.211, 13.226, 22.155], ["Ir", 0.137, 11.813, 22.136], ["Al", 2.626, 11.103, 22.18], ["Al", 7.591, 9.681, 22.16], ["Al", 3.552, 8.265, 22.179], ["Al", 8.498, 6.836, 22.176], ["Al", 4.457, 5.429, 22.166], ["Al", 0.404, 4.012, 22.173], ["Al", 5.365, 2.596, 22.165], ["Al", 1.335, 1.179, 22.167], ["Al", 5.771, 15.357, 22.181], ["Al", 1.724, 13.941, 22.172], ["Al", 6.683, 12.527, 22.182]]}, "run_times": ["r²SCAN relaxation of a bulk crystal, in our DFT code (3 atoms): 21 s on 8 vCPUs (AMD EPYC).", "r²SCAN relaxation of a bulk crystal, in our DFT code (2 atoms): 9 s on 16 vCPUs (AMD EPYC).", "r²SCAN relaxation of the bulk crystals on their common plane lattice, in our DFT code (3 atoms): 89 s on 16 vCPUs (Intel Xeon).", "search for the stack's forms with the learned potentials PET-MAD-XS and PET-MAD, 2 runs (230 atoms): 1,274 to 1,713 s each on 16 vCPUs (AMD EPYC).", "r²SCAN relaxation of the stack, in our DFT code, 8 runs (226 to 230 atoms): 22 to 41 s each on one H100.", "r²SCAN single point of a strained bulk crystal, in our DFT code, 2 runs (2 to 3 atoms): 120 to 284 s each on 16 vCPUs (Intel Xeon).", "r²SCAN single point, in our DFT code, 3 runs (110 to 230 atoms): 61 to 109 s each on one H100.", "r²SCAN relaxation of one of the parted halves, in our DFT code, 2 runs (110 to 120 atoms): 16 to 19 s each on one H100.", "PBEsol relaxation of a bulk crystal, in our DFT code, 2 runs (2 to 3 atoms): 15 to 21 s each on 16 vCPUs (AMD EPYC, Intel Xeon).", "PBEsol single point, in our DFT code, 3 runs (110 to 230 atoms): 29 to 55 s each on one H100.", "RPBE relaxation of a bulk crystal, in our DFT code, 2 runs (2 to 3 atoms): 15 to 21 s each on 16 vCPUs (AMD EPYC).", "RPBE single point, in our DFT code, 3 runs (110 to 230 atoms): 26 to 54 s each on one H100.", "r²SCAN transmission in our DFT code (460 atoms): 500 s on one H100.", "PBEsol transmission in our DFT code (460 atoms): 164 s on one H100.", "LAK transmission in our DFT code (460 atoms): 558 s on one H100.", "transmission in our DFT code, with no result as it passed its time limit: 7,204 s on one H100.", "LAK transmission in our DFT code, in which at least one calculation stopped for want of memory: 219 s on 32 vCPUs (AMD EPYC 9755).", "PBEsol+SOC transmission in our DFT code (460 atoms): 1,022 s on one H100."]}